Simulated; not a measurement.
{"material": "I4₁/amd Sn(101) on Pm-3m Ba₃SnO(111)", "family": "joints between two conductors", "design": {"substrate": "Ba3SnO", "film": "Sn", "fit": 1}, "method": "One abrupt interface between two stoichiometric slabs in vacuum, at 0 K, with the film strained to the substrate. Indices are on the axes of each space group's standard setting. Each crystal was relaxed beforehand in r²SCAN+rVV10 in VASP. The learned potential PET-MAD ranked its faces and endings, and with D3 chose the arrangement, and but for magnetic metals and some other magnets set the film's thinning and inner displacements and each slab's far face, which DFT holds as they are. r²SCAN+rVV10 in our DFT code (PAW, 480 eV, dipole correction) relaxed up to 6 Å on each side of the interface, and the same atoms of each slab alone, for up to three pairs of endings. The values are those of the pair with the highest work of separation less the cost of its two cuts, which is the potential's less what the bare slabs gain in DFT.", "check_against_measurements": {"summary": "The works were compared with published values for 30 pairs. The 6 pairs of solid elements, whose values rest on estimated surface energies, were 0.27 J/m² off (root mean square), but the 24 of a metal on a carbide, nitride or boride, mostly measured as liquid drops and then raised by 28% (the median by which the solid metals' calculated surface energies exceed their liquids' measured surface tensions), were 1.3 J/m² too high on average, and their differences hardly beat predicting none (1.15 against 1.26 J/m²). The work functions of 41 faces, nearly all of elements, were 0.31 eV off, and 0.11 eV too low on average. Works between other compounds, and the distance, are unchecked. About a fifth of the library was added after this comparison: most of its magnets, ordered alloys and semimetals, every crystal of over 24 atoms, and those with Pr, Nd or a noble gas.", "properties": {"work of separation": {"bar": "missed, with an error in a change of 1.18 J/m², against a bar of 0.45 and 1.44 for predicting no change", "least_change_taken_as_resolved": "1.45 J/m²"}, "contact potential": {"bar": "missed, with an error in a change of 0.41 eV, against a bar of 0.30 and 0.82 for predicting no change", "least_change_taken_as_resolved": "0.45 eV"}}}, "warnings": ["Nothing tests how far the two crystals would react in time, or whether this interface could be grown. Other faces, endings or oxygen contents can give very different values."], "caution": "Some of these results are doubtful; see the notes after them.", "substrate": {"formula": "Ba3SnO", "space_group": "Pm-3m", "lattice_lengths_A": [5.438, 5.438, 5.438], "face": "(111)", "cells_in_the_ending": 1, "outer_planes_before_relaxing": "Ba₃Sn, O at 1.6 Å", "on_the_relaxed_bare_face": "each element's outermost atom lies at a depth of 0.0 Å for Ba, 0.1 Å for Sn and 1.3 Å for O", "bare_work_function_eV": 2.59}, "film": {"formula": "Sn", "space_group": "I4_1/amd", "lattice_lengths_A": [5.836, 5.836, 3.185], "face": "(101)", "cells_in_the_ending": 1, "outer_planes_before_relaxing": "Sn, Sn at 0.7 Å, Sn at 2.8 Å", "note": "The lattice lengths are the unstrained crystal's, and the bare levels the strained film's.", "bare_work_function_eV": 4.39}, "fit": "8 cells of Sn(101) on 3 of Ba₃SnO(111), with [12-1] along [1-21], in 153.6 Å² and 140 atoms; the film is strained by +0.2% and −1.2% in the plane and +0.7% along its normal", "values": {"work_of_separation_J_per_m2": 1.44, "shortest_distance_across_A": 3.05, "contact_potential_eV": 1.8}, "standard_errors": {"contact_potential_eV": 0.11}, "definitions": {"work_of_separation_J_per_m2": "The energy to part the interface into two relaxed slabs, with the film still strained.", "shortest_distance_across_A": "The shortest distance between an atom of the substrate and one of the film.", "contact_potential_eV": "The film's work function less the substrate's, on the bare faces that join.", "standard_errors": "Rough allowances for tied endings, a field in a slab, charge in r²SCAN's bands or a semimetal's gap on the k-mesh. They aren't statistical, and leave out the method's own error."}, "search": ["the learned potential PET-MAD, with D3's dispersion, relaxed 32 placings of 2 pairs of endings, and has a work of separation of 1.39 J/m² for this one", "Ba₃SnO ends, before relaxing and in one cell of its face, in Ba₃Sn, O at 1.6 Å", "Sn ends, before relaxing and in one cell of its face, in Sn, Sn at 0.7 Å, Sn at 2.8 Å"], "other_endings": ["in the same DFT with Ba₃SnO ending in O, Ba₃Sn at 1.6 Å, which ranks 0.35 J/m² behind: contact potential +1.75 eV and work of separation 1.10 J/m², with a bare work function of 2.64 eV for Ba₃SnO and Sn–O nearest across (its joined cell's furthest atom, of Sn, moved 2.40 Å; less sure, for a rearranged joined cell)"], "bonding": "shortest distance across 3.05 Å (Sn–Sn, the film's atom first); contacts within 1.17 times their covalent radii and 0.7 Å of both atoms' shortest: Sn–Sn 3.9 per nm² at 3.05–3.19 Å, Sn–Ba 18.9 per nm² at 3.37–3.94 Å", "structure": {"cell_A": [[0.0, 13.32, 0.0], [-11.535, -6.66, 0.0], [0.0, 0.0, 38.4]], "symbols": "O Ba Ba Ba Sn O Ba Ba Ba Sn O Ba Ba Ba Sn O Ba Ba Ba Sn O Ba Ba Ba Sn O Ba Ba Ba Sn O Ba Ba Ba Sn O Ba Ba Ba Sn O Ba Ba Ba Sn O Ba Ba Ba Sn O Ba Ba Ba Sn O Ba Ba Ba Sn Sn Sn Sn Sn Sn Sn Sn Sn Sn Sn Sn Sn Sn Sn Sn Sn Sn Sn Sn Sn Sn Sn Sn Sn Sn Sn Sn Sn Sn Sn Sn Sn Sn Sn Sn Sn Sn Sn Sn Sn Sn Sn Sn Sn Sn Sn Sn Sn Sn Sn Sn Sn Sn Sn Sn Sn Sn Sn Sn Sn Sn Sn Sn Sn Sn Sn Sn Sn Sn Sn Sn Sn Sn Sn Sn Sn Sn Sn Sn Sn", "substrate_atoms": 60, "positions_from_the_learned_potential_A": [[-3.85, 2.22, 6.87], [-5.77, 3.33, 7.55], [-3.85, 0.0, 7.54], [-1.92, 3.32, 7.55], [-11.53, 6.65, 7.97], [-7.69, 4.44, 9.38], [-9.6, 5.54, 10.84], [-7.69, 2.24, 10.84], [-5.78, 5.54, 10.83], [-3.85, 2.22, 10.98], [-0.0, -0.0, 12.46], [-1.96, 1.08, 13.88], [-3.83, 4.41, 13.88], [-5.73, 1.06, 13.96], [-7.71, 4.49, 14.16], [-3.81, 2.21, 15.6], [-5.75, 3.35, 16.98], [-7.86, 6.7, 17.32], [-9.72, 3.3, 17.29], [-7.71, 0.08, 16.85], [-7.69, -4.44, 6.87], [-9.61, -3.33, 7.55], [-7.7, 6.66, 7.54], [-5.76, 9.98, 7.55], [-3.84, 6.65, 7.97], [-11.53, -2.22, 9.38], [-1.91, 5.54, 10.84], [-11.53, -4.42, 10.84], [-9.62, -1.12, 10.83], [-7.69, 8.88, 10.98], [-3.85, 6.66, 12.46], [-5.8, 7.72, 14.02], [-7.67, -2.23, 13.88], [-9.61, -5.54, 13.97], [-11.5, -2.21, 14.09], [-7.71, -4.43, 15.77], [-9.5, -3.08, 17.03], [-11.51, -0.04, 17.0], [-1.84, 3.3, 16.98], [-0.0, 0.12, 16.94], [-0.0, 8.88, 6.87], [-1.92, 9.99, 7.55], [-0.0, 6.66, 7.54], [-9.61, 3.32, 7.55], [-7.69, -0.01, 7.97], [-3.84, 11.1, 9.38], [-5.75, -1.12, 10.84], [-3.84, 8.9, 10.84], [-1.93, 12.2, 10.83], [-0.0, 8.88, 10.98], [-7.69, 0.0, 12.46], [-9.59, 1.19, 13.92], [-0.01, 11.12, 14.0], [-1.91, 7.78, 13.88], [-3.84, 11.07, 14.2], [-0.05, 8.88, 15.71], [-2.1, 9.73, 17.11], [-3.73, 0.1, 17.21], [-5.79, 9.97, 17.18], [-3.86, 6.54, 16.98], [-1.9, 0.52, 31.53], [-10.16, -4.25, 30.83], [-0.65, 1.25, 28.83], [-8.96, -3.55, 28.08], [-10.88, -4.66, 26.0], [-1.89, 0.53, 25.27], [-9.51, -3.88, 23.18], [-0.5, 1.34, 22.42], [-8.39, -3.09, 20.43], [-10.83, -4.92, 19.56], [-3.34, 9.68, 31.53], [-0.07, 11.56, 30.83], [-2.09, 10.4, 28.83], [-10.4, 5.61, 28.08], [-0.79, 11.16, 26.0], [-3.33, 9.69, 25.27], [-10.96, 5.25, 23.2], [-2.02, 10.49, 22.54], [-9.64, 5.96, 20.58], [-0.55, 11.67, 19.39], [-4.78, 5.51, 31.53], [-1.51, 7.4, 30.83], [-3.53, 6.24, 28.83], [-0.3, 8.1, 28.08], [-2.23, 7.0, 26.0], [-4.77, 5.53, 25.27], [-0.85, 7.79, 23.06], [-3.44, 6.28, 22.36], [-11.18, 1.88, 20.26], [-2.24, 7.0, 19.56], [-6.23, 1.35, 31.53], [-2.95, 3.24, 30.83], [-4.98, 2.08, 28.83], [-1.75, 3.94, 28.08], [-3.67, 2.83, 26.0], [-6.21, 1.37, 25.27], [-2.28, 3.63, 23.08], [-4.82, 2.19, 22.44], [-0.92, 4.32, 20.21], [-3.56, 2.76, 19.87], [-7.67, -2.81, 31.53], [-4.4, -0.92, 30.83], [-6.42, -2.08, 28.83], [-3.19, -0.22, 28.08], [-5.11, -1.33, 26.0], [-7.65, -2.8, 25.27], [-3.85, -0.52, 23.28], [-6.38, -1.97, 22.49], [-2.53, 0.03, 20.65], [-5.07, -1.34, 19.99], [-9.11, 6.35, 31.53], [-5.84, 8.23, 30.83], [-7.86, 7.07, 28.83], [-4.63, 8.94, 28.08], [-6.56, 7.83, 26.0], [-9.1, 6.36, 25.27], [-5.14, 8.67, 23.08], [-7.7, 7.14, 22.59], [-3.74, 9.39, 20.38], [-6.35, 8.06, 20.13], [-10.55, 2.18, 31.53], [-7.28, 4.07, 30.83], [-9.3, 2.91, 28.83], [-6.07, 4.77, 28.08], [-8.0, 3.67, 26.0], [-10.54, 2.2, 25.27], [-6.69, 4.38, 23.06], [-9.26, 2.89, 22.39], [-4.97, 5.48, 19.72], [-7.53, 3.93, 20.05], [-0.46, 4.68, 31.53], [-8.72, -0.09, 30.83], [-10.74, -1.25, 28.83], [-7.51, 0.61, 28.08], [-9.44, -0.5, 26.0], [-0.44, 4.7, 25.27], [-8.17, 0.26, 23.24], [-10.72, -1.25, 22.43], [-6.65, 1.09, 19.57], [-9.12, -0.33, 19.53]], "relaxed_positions_A": [[-3.85, 2.22, 6.87], [-5.77, 3.33, 7.55], [-3.85, 0.0, 7.54], [-1.92, 3.32, 7.55], [-11.53, 6.65, 7.97], [-7.69, 4.44, 9.38], [-9.6, 5.54, 10.84], [-7.69, 2.24, 10.84], [-5.78, 5.54, 10.83], [-3.85, 2.22, 10.98], [0.0, 0.0, 12.46], [-1.95, 1.09, 13.91], [-3.85, 4.42, 13.91], [-5.74, 1.08, 13.97], [-7.72, 4.48, 14.16], [-3.83, 2.22, 15.6], [-5.74, 3.35, 17.01], [-7.84, 6.72, 17.38], [-9.72, 3.3, 17.29], [-7.73, 0.09, 16.84], [-7.69, -4.44, 6.87], [-9.61, -3.33, 7.55], [-7.7, 6.66, 7.54], [-5.76, 9.98, 7.55], [-3.84, 6.65, 7.97], [-11.53, -2.22, 9.38], [-1.91, 5.54, 10.84], [-11.53, -4.42, 10.84], [-9.62, -1.12, 10.83], [-7.69, 8.88, 10.98], [-3.85, 6.66, 12.46], [-5.79, 7.73, 14.03], [-7.65, -2.22, 13.91], [-9.59, -5.56, 13.98], [-11.51, -2.21, 14.05], [-7.71, -4.43, 15.77], [-9.52, -3.09, 17.04], [-11.5, -0.02, 16.99], [-1.86, 3.33, 16.97], [0.01, 0.17, 16.94], [-0.0, 8.88, 6.87], [-1.92, 9.99, 7.55], [-0.0, 6.66, 7.54], [-9.61, 3.32, 7.55], [-7.69, -0.01, 7.97], [-3.84, 11.1, 9.38], [-5.75, -1.12, 10.84], [-3.84, 8.9, 10.84], [-1.93, 12.2, 10.83], [-0.0, 8.88, 10.98], [-7.69, 0.0, 12.46], [-9.59, 1.19, 13.91], [-0.01, 11.12, 14.02], [-1.92, 7.77, 13.88], [-3.85, 11.09, 14.17], [-0.06, 8.89, 15.71], [-2.1, 9.71, 17.09], [-3.72, 0.12, 17.25], [-5.81, 9.98, 17.19], [-3.89, 6.54, 16.99], [-1.9, 0.5, 31.55], [-10.16, -4.27, 30.85], [-0.64, 1.23, 28.85], [-8.95, -3.57, 28.1], [-10.88, -4.68, 26.02], [-1.88, 0.51, 25.29], [-9.53, -3.91, 23.23], [-0.52, 1.34, 22.43], [-8.37, -3.11, 20.47], [-10.82, -4.93, 19.59], [-3.34, 9.66, 31.55], [-0.06, 11.54, 30.85], [-2.09, 10.39, 28.85], [-10.39, 5.59, 28.1], [-0.78, 11.14, 26.02], [-3.32, 9.67, 25.29], [-10.99, 5.24, 23.23], [-2.01, 10.47, 22.6], [-9.66, 5.92, 20.63], [-0.56, 11.69, 19.33], [-4.78, 5.49, 31.55], [-1.51, 7.38, 30.85], [-3.53, 6.22, 28.85], [-0.3, 8.09, 28.1], [-2.22, 6.98, 26.02], [-4.77, 5.51, 25.29], [-0.86, 7.77, 23.1], [-3.43, 6.24, 22.29], [-11.15, 1.88, 20.25], [-2.2, 7.02, 19.58], [-6.22, 1.33, 31.55], [-2.95, 3.22, 30.85], [-4.97, 2.06, 28.85], [-1.74, 3.92, 28.1], [-3.67, 2.81, 26.02], [-6.21, 1.35, 25.29], [-2.4, 3.55, 23.14], [-5.01, 2.08, 22.36], [-0.77, 4.37, 20.11], [-3.46, 2.8, 19.95], [-7.66, -2.83, 31.55], [-4.39, -0.94, 30.85], [-6.41, -2.1, 28.85], [-3.18, -0.24, 28.1], [-5.11, -1.35, 26.02], [-7.65, -2.82, 25.29], [-3.84, -0.53, 23.3], [-6.38, -2.0, 22.49], [-2.52, 0.04, 20.67], [-5.06, -1.36, 19.99], [-9.1, 6.33, 31.55], [-5.83, 8.21, 30.85], [-7.85, 7.06, 28.85], [-4.62, 8.92, 28.1], [-6.55, 7.81, 26.02], [-9.09, 6.34, 25.29], [-5.14, 8.64, 23.13], [-7.71, 7.13, 22.58], [-3.68, 9.43, 20.42], [-6.29, 8.1, 20.18], [-10.55, 2.16, 31.55], [-7.27, 4.05, 30.85], [-9.3, 2.89, 28.85], [-6.07, 4.76, 28.1], [-7.99, 3.65, 26.02], [-10.53, 2.18, 25.29], [-6.68, 4.39, 23.16], [-9.25, 2.86, 22.42], [-4.99, 5.46, 19.79], [-7.54, 3.94, 20.09], [-0.45, 4.66, 31.55], [-8.72, -0.11, 30.85], [-10.74, -1.27, 28.85], [-7.51, 0.59, 28.1], [-9.43, -0.52, 26.02], [-0.44, 4.68, 25.29], [-8.21, 0.21, 23.29], [-10.74, -1.29, 22.44], [-6.6, 1.12, 19.61], [-9.1, -0.32, 19.54]], "largest_force_eV_per_A": 0.051}, "notes_on_the_results": {"warnings": ["Ba₃SnO has few states at its Fermi level, which its faces, strain or doping can therefore move, and it's calculated without spin–orbit coupling. On this k-mesh its slab shows a gap of 0.21 eV, within which that level is unsure, and the standard errors allow half of it."]}, "run_times": ["structure search with the learned potential PET-MAD and D3 (140 atoms): 144 s on 16 vCPUs (Intel Xeon).", "r²SCAN+rVV10 relaxation of a slab in our DFT code, 3 runs (80 to 140 atoms): 119 to 580 s each on 16 vCPUs (AMD EPYC).", "r²SCAN+rVV10 single point of a slab in our DFT code, 2 runs (140 atoms): 283 to 493 s each on 60 vCPUs (AMD EPYC).", "r²SCAN+rVV10 relaxation of a slab in our DFT code, 2 runs (60 atoms): 330 to 341 s each on 16 vCPUs (AMD EPYC).", "r²SCAN+rVV10 single point of a slab in our DFT code, 2 runs (60 atoms): 415 to 491 s each on 16 vCPUs (AMD EPYC, Intel Xeon).", "r²SCAN+rVV10 single point of a slab in our DFT code (80 atoms): 162 s on 16 vCPUs (AMD EPYC)."]}